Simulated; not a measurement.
{"formula": "BiMg2O4", "space_group": "C2/m", "property": "electric field gradients and quadrupole couplings", "method": {"name": "r²SCAN", "program": "dft", "known_error": "In our tests on 74 crystals, 83 quadrupole couplings of various elements lay typically 10% from the measured ones, and within 25% four times in five, though small ones can be far off."}, "notes": ["The gradients are for atoms at rest. Vzz is the tensor's principal value of largest size. A coupling is the size of eQVzz/h, for the isotope's tabulated quadrupole moment Q (Stone, IAEA, INDC(NDS)-0833, 2021, and for Bi arXiv:2503.19488). A site's number counts its element's sites in the structure's order. The gradients are calculated with harder PAW data than usual, which can change the gradients at elements other than Bi by about a tenth.", "Spin–orbit coupling is left out, which can move the gradients at and beside Bi. In our tests it moved some heavy elements' by next to nothing, and Bi's in Bi₂Se₃ by over half."], "caution": "Some of these results are doubtful; see the notes after them.", "values": {"sites": {"Bi": {"Vzz_1e21_V_per_m2": 24.6, "asymmetry": 0.62, "Vzz_axis": "at 81° to its shortest bond (to O)", "isotope": "209Bi", "quadrupole_coupling_size_MHz": 251, "highest_NQR_line_MHz": 40.5}, "Mg": {"Vzz_1e21_V_per_m2": 1.29, "asymmetry": 0.35, "isotope": "25Mg", "quadrupole_coupling_size_MHz": 6.19, "highest_NQR_line_MHz": 1.81}, "O1": {"Vzz_1e21_V_per_m2": 5.78, "asymmetry": 0.01, "isotope": "17O", "quadrupole_coupling_size_MHz": 3.58, "highest_NQR_line_MHz": 1.07}, "O2": {"Vzz_1e21_V_per_m2": 9.77, "asymmetry": 0.26, "isotope": "17O", "quadrupole_coupling_size_MHz": 6.04, "highest_NQR_line_MHz": 1.79}}}, "structure": {"cell": {"a": 10.926, "b": 3.578, "c": 5.267, "beta": 105.17}, "sites": [["Bi", "2a", 0, 0, 0], ["Mg", "4i", 0.3567, 0, 0.4915], ["O", "4i", 0.1652, 0, 0.3487], ["O", "4i", 0.4506, 0, 0.2155]], "relaxed_in": "r²SCAN", "starting_structure": "a calculated one from the Alexandria database"}, "ground_state": {"method": "r²SCAN", "program": "dft", "energy_above_hull_meV_per_atom": 120, "magnetic_order": "none"}, "notes_on_the_results": {"notes": ["By Löwdin's projections, Bi's p orbital along the axis of Vzz holds 0.54 electrons, and the two across it 0.56 each on average. These counts move charge from anions to cations, so they compare only between sites with like neighbours, and to about 0.03 electron. In our tests an imbalance of under 0.2 electron followed the gradient poorly.", "At Mg, O1 and O2, a coarser mesh of k-points may change the gradient by up to a quarter, or by 0.04 × 10²¹ V/m² where it is small.", "The remaining notes are on the crystal's structure and ground state.", "Another structure of this formula, one from OQMD in space group Fd-3m, lies 61 meV per atom below the crystal.", "By the formula's charges, its Bi has a partly filled s shell, so in the real crystal those ions may split into two valences and open a gap. In our tests BaBiO₃, SrBiO₃ and BiO₂ were metals with one Bi site, but had gaps in lower forms with two."]}, "run_times": {"this_property": ["r²SCAN single point with electric field gradients, 2 runs (7 atoms, 800 eV cutoff): 22 s (1,920 k-points) and 40 s (4,608 k-points) on 16 vCPUs (AMD EPYC).", "r²SCAN single point (7 atoms, 1,024 k-points): 9 s on 16 vCPUs (AMD EPYC).", "Together these used 19 vCPU-minutes."]}}